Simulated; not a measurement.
{"formula": "AgNb2F12", "space_group": "P-1", "property": "lattice thermal conductivity", "of": {"temperature_K": 300}, "method": {"name": "the phonons' Boltzmann equation with three-phonon, four-phonon and isotope scattering but none by spins, and wave-like tunnelling between branches, on forces from r²SCAN+rVV10", "program": "The DFT code, phono3py 4.13 and FourPhonon 1.3, with our own scripts for the force constants", "known_error": "In our tests near 300 K, some in PBEsol, crystals that were too anharmonic for this method or had imaginary modes came out at 0.3 to 4 times the measured value."}, "notes": ["The crystal is taken as perfectly ordered, and any mixing of its elements on one kind of site, as in a solid solution, would usually lower the conductivity, and greatly if their masses differ widely.", "The forces are those of the ferromagnetic state that was calculated, at 0 K. Heat that the spins carry is left out, and so is their scattering of phonons. That scattering would lower the lattice's part, above all where the spins are disordered. In our test at 300 K, MnF₂, MnO and MnTe, and NiO and Fe₂O₃ with a U, came out at 0.7 to 1.4 times their measured conductivities, but Cr₂O₃ at 3.4 times.", "An element's sites are numbered in the order in which the structure lists them.", "Wavevectors q are in the reciprocal axes of the conventional cell.", "The remaining notes are on the crystal's structure and ground state.", "Without a U, the gap in r²SCAN+rVV10 of a compound with moments on an open d shell can be several times too narrow.", "r²SCAN+rVV10 can choose the wrong magnetic order, or give one to a crystal that really has none."], "caution": "Some of these results are doubtful; see the notes after them.", "values": {"conductivity_W_per_m_K": null}, "structure": {"cell": {"a": 4.973, "b": 5.422, "c": 8.81, "alpha": 76.46, "beta": 88.35, "gamma": 65.26}, "sites": [["Ag", "1a", 0, 0, 0], ["Nb", "2i", 0.2326, 0.5262, 0.7211], ["F", "2i", 0.1677, 0.2449, 0.2736], ["F", "2i", 0.1807, 0.2804, 0.6239], ["F", "2i", 0.1997, 0.2779, 0.9244], ["F", "2i", 0.2873, 0.7415, 0.8659], ["F", "2i", 0.2954, 0.7512, 0.5453], ["F", "2i", 0.3526, 0.6892, 0.2254]], "relaxed_in": "r²SCAN+rVV10", "starting_structure": "a guess, made by putting other elements into another crystal's structure, and relaxing or resizing it with learned potentials"}, "ground_state": {"method": "r²SCAN+rVV10", "program": "dft", "energy_above_hull_meV_per_atom": 0, "magnetic_order": "ferromagnetic", "kind_of_order_is_decided_in_this_method": false}, "notes_on_the_results": {"notes": ["The conductivity isn't settled, since at 300 K the calculated widths of its phonons are on average 9.6% of their frequencies, and we trust this perturbation theory only up to 8%. Without four-phonon scattering, whose calculated rates are unsure once they are so high, the mean width would be 5.4%. The fitted force constants give no imaginary phonon.", "Much of the heat would pass by tunnelling between modes, which this method overestimates in a crystal of weakly bound layers, chains or molecules. The solution itself came to 0.84 W/(m K), as a mean over directions. That and the figures below may be far off, and count as no values. In our tests, crystals that were too anharmonic mostly came out at 0.4 to 0.9 times their measured conductivities, but CuI at 4 times. The force constants were fitted to the forces in 142 randomly displaced supercells, with Born charges found by perturbation theory with PBEsol+U, on the crystal as relaxed in that, with a U of 5 eV on Ag.", "By direction, the solution came to 0.77 W/(m K) along a, 1.09 along b and 0.75 along c, and its principal values are 0.65, 0.78 and 1.09. The lowest lies 39° from the normal to b and c. The lowest isn't settled, since much of it is tunnelling between modes, which this method overestimates across weakly bound layers or chains.", "The heat capacity is 2.45 MJ/(m³ K). In displacements as large as classical thermal motion's, the cubic forces are 19% of the harmonic ones. The strongest bonds set that figure, which says little of a loosely held atom. Over all the modes, most of which carry little heat, the phonons' widths are on average 9.6% of their frequencies, and would be 5.4% without four-phonon scattering. Four-phonon collisions make 33% of the scattering of those that carry the heat.", "Half of the heat is carried by phonons below 39 cm⁻¹, and nine tenths below 460, in a spectrum that reaches 743 and whose widest gap runs from 550 to 595. Half is carried by free paths of over 2.8 nm, in modes that hold 1.9% of the heat capacity. Half is carried by phonons that are faster than 1.6 km/s, and half by those that live longer than 1.9 ps. These medians follow whichever modes still carry the heat, so more scattering can raise them.", "By frequency, in steps of 100 cm⁻¹ from zero, the shares of the heat are 73, 7, 4, 1, 6, 2 and 4%, with 2% above 700. By branch, counted from the lowest at each wavevector, the first 6 carry 21, 24, 19, 3, 2 and 2%, and the other 39 together 30%.", "These are the 8 modes with the largest shares of the heat on this mesh of 495 wavevectors, each with its number of equivalent wavevectors, its frequency, speed and lifetime, and their joint share: branch 3 at q = (0, 1/9, 0), ×2, 25 cm⁻¹, 3.1 km/s, 6.8 ps, 2.0%; branch 1 at q = (1/11, 0, 0), ×2, 9 cm⁻¹, 2.0 km/s, 16 ps, 1.9%; branch 3 at q = (1/11, 1/9, 0), ×2, 22 cm⁻¹, 2.8 km/s, 6.3 ps, 1.6%; branch 2 at q = (1/11, 0, 0), ×2, 14 cm⁻¹, 2.4 km/s, 9.3 ps, 1.5%; branch 3 at q = (0, 0, 1/5), ×2, 22 cm⁻¹, 2.7 km/s, 5.6 ps, 1.4%; branch 2 at q = (0, 1/9, 0), ×2, 14 cm⁻¹, 1.9 km/s, 13 ps, 1.4%; branch 2 at q = (1/11, 1/9, 0), ×2, 14 cm⁻¹, 2.0 km/s, 11 ps, 1.3%; branch 3 at q = (1/11, 0, 0), ×2, 16 cm⁻¹, 2.5 km/s, 7.1 ps, 1.2%. The modes nearest Γ also stand for the longer waves that the mesh misses, so their shares, and those of the lowest frequencies, depend on the mesh. The four-phonon rates are sampled at random, so the lifetime and share of a mode that is scattered mostly that way can be far off.", "It would be 37% higher without four-phonon scattering, the same with one isotope of each element, and the same by relaxation times, which treat every collision as resisting the flow. Tunnelling between modes gives 46% of it, or 0.39 W/(m K), which is left out of the shares of the heat above. Our own correction for the longest sound waves, which phono3py's mesh samples poorly, gives 6% of the conductivity. In grains of 100 nm, whose walls scatter every phonon, it is 0.81 W/(m K), or 96% as much. That includes 0.39 W/(m K) of tunnelling, which was calculated again with the walls' scattering added to the modes' widths. Of the heat in those grains, tunnelling aside, half is carried below 42 cm⁻¹ and nine tenths below 466, and the lowest three branches carry 62%. Tunnelling isn't calculated again for the mean values without four-phonon scattering and with one isotope of each element, but is held at 0.39 W/(m K).", "By the fitted force constants, the lowest optical mode at Γ is 58 cm⁻¹, with 66% of its kinetic energy on F (28% on F1 and 13% on F4) and 34% on Nb; and the lowest mode of the waves that double the cell, at q = (0, 0, 1/2), is 19 cm⁻¹, moving the atoms mostly along b, with 41% of its kinetic energy on F, 32% on Nb and 27% on Ag. Under 40 cm⁻¹ the fit can be off by tens of cm⁻¹, and can hide a weak instability. A mode can be low because its atoms are heavy, so these shares needn't show which atom is held most loosely.", "At 300 K its phonons are strongly damped. Heat then also shifts their frequencies, which is left out, and can change the value by a third or more.", "A separate calculation of its harmonic spectrum, by frozen waves, found no imaginary mode at its own wavevectors.", "The remaining notes are on the crystal's structure and ground state.", "The magnetic order is undecided, since the lowest states are too close to rank with confidence."]}, "run_times": {"this_property": ["Drawing of randomly displaced supercells: 3 s on 4 vCPUs (AMD EPYC).", "r²SCAN+rVV10 single point, 146 runs (spin-polarised): from 9 s (45 atoms, 2×2×2 k-mesh) to 54 s (45 atoms, 3×3×3 k-mesh) on 16 vCPUs, summing to 55 min.", "PBEsol+U single point, 4 runs (15 atoms, spin-polarised): from 9 s (24 k-points, light settings) to 17 s (48 k-points) on 4 vCPUs (AMD EPYC), summing to 49 s.", "PBEsol+U search for the lowest filling of the orbitals, 2 runs (15 atoms, spin-polarised, light settings): 7 s (12 k-points) and 18 s (18 k-points) on 4 vCPUs (AMD EPYC).", "PBEsol+U relaxation, 3 runs (15 atoms, spin-polarised): from 11 s (48 k-points, 2 steps) to 24 s (168 k-points, 2 steps) on 16 vCPUs (AMD EPYC), summing to 58 s.", "PBEsol+U single point with band energies, 2 runs (15 atoms, 168 k-points, spin-polarised): 15 s (bands at 145 k-points) and 26 s (bands at 75 k-points) on 16 vCPUs (AMD EPYC).", "PBEsol+U DFPT permittivity and Born charges with their ground state (15 atoms, 75 k-points, further k-points of its own for the field's response, spin-polarised): 49 s on 16 vCPUs (AMD EPYC).", "phono3py and FourPhonon, phonon Boltzmann transport with three-phonon scattering and randomly sampled four-phonon processes, after a fit of force constants to given forces (15 atoms, 495 three-phonon q-points): 10 min on 16 vCPUs (AMD EPYC).", "Together these used 18 vCPU-hours."]}}